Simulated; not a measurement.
{"formula": "CaGaSn", "space_group": "P6_3/mmc", "property": "Seebeck coefficient against doping and temperature", "of": {"carriers": "electrons"}, "method": {"name": "Boltzmann equation at a constant relaxation time, on HSE06's bands with spin–orbit coupling, as our own script fitted them to its levels and r²SCAN's", "program": "The DFT code and BoltzTraP2 26.3.1", "known_error": "In our tests on five undoped semimetals at 300 K, it had the wrong sign in two, and missed the measured coefficients by 8 to 79 μV/K, while it gave another, Fe₂VAl, a false gap of about 1 eV. In later tests with the DFT code on ScAs and WSi₂, whose bands overlap by over 1 eV, it had the right signs, and missed their small coefficients by up to 7 μV/K. Our only test on a doped crystal whose bands overlap by over 0.1 eV in r²SCAN was Cu₃SbSe₄, which is really a semiconductor, and there it missed measured coefficients by up to 370 μV/K. Our checks add no k-points between the lines that a note describes, so a value can occasionally be off by several times what they show, above all where many bands cross near an edge, as in a supercell."}, "notes": ["Each mass is that of one parabolic band with as many electrons and the same conductivity or Seebeck coefficient. Those are of the electrons alone, and count the undoped crystal's own among them.", "The values without an axis are for grains of all orientations side by side.", "While one sign of carrier conducts, the coefficient depends on how the relaxation time changes with energy, and not on its length. The second set of values has scattering in proportion to the density of states, which in doped crystals missed measurements by more, nearly always falling short, and sometimes had the wrong sign. Among undoped semimetals it had the measured sign in CoSi, NbP, NbAs, TaAs and ScAs, but on r²SCAN's bands not in Fe₂VAl.", "Doping only moves the Fermi level in the static crystal's bands, which is crude at 10²¹ per cm³. Phonon drag and polarons are left out, and whether the crystal can be so doped or so heated isn't calculated."], "caution": "Some of these results are doubtful; see the notes after them.", "values": {"net_doping_per_cm3": [1e+18, 1e+19, 1e+20, 1e+21], "seebeck_coefficient_microvolt_per_K": {"300 K": [-12, -12, -16, -18], "600 K": [-24, -24, -27, -36], "900 K": [-34, -34, -38, -51]}, "seebeck_coefficient_with_scattering_by_density_of_states_microvolt_per_K": {"300 K": [19, 19, 19, 0], "600 K": [23, 23, 25, 11], "900 K": [24, 24, 26, 20]}, "seebeck_coefficient_by_axis_microvolt_per_K": {"a": {"300 K": [-14, -14, -19, -24], "600 K": [-29, -29, -35, -45], "900 K": [-41, -41, -47, -63]}, "c": {"300 K": [null, null, null, -5], "600 K": [null, null, null, -15], "900 K": [-23, -23, -24, -26]}}, "conductivity_over_relaxation_time_1e18_per_ohm_m_s": {"300 K": [65, 65, 68, 110], "600 K": [67, 67, 70, 100], "900 K": [69, 69, 72, 100]}, "conductivity_over_relaxation_time_by_axis_1e18_per_ohm_m_s": {"a": {"300 K": [57, 57, 60, 110], "600 K": [59, 60, 63, 110], "900 K": [63, 63, 66, 100]}, "c": {"300 K": [null, null, null, 100], "600 K": [null, null, null, 100], "900 K": [81, 81, 83, 100]}}, "undoped_seebeck_coefficient_microvolt_per_K": {"300 K": -12, "600 K": -24, "900 K": -34}, "undoped_seebeck_coefficient_with_scattering_by_density_of_states_microvolt_per_K": {"300 K": 19, "600 K": 23, "900 K": 24}, "undoped_seebeck_coefficient_by_axis_microvolt_per_K": {"a": {"300 K": -13, "600 K": -29, "900 K": -41}, "c": {"300 K": null, "600 K": null, "900 K": -23}}, "undoped_conductivity_over_relaxation_time_1e18_per_ohm_m_s": {"300 K": 65, "600 K": 67, "900 K": 69}, "undoped_conductivity_over_relaxation_time_by_axis_1e18_per_ohm_m_s": {"a": {"300 K": 57, "600 K": 59, "900 K": 63}, "c": {"300 K": null, "600 K": null, "900 K": 81}}, "undoped_carriers_of_each_sign_per_cm3": {"300 K": 3.5e+20, "600 K": 3.7e+20, "900 K": 4e+20}, "fermi_level_above_the_conduction_band_bottom_eV": {"300 K": [0.37, 0.37, 0.39, 0.56], "600 K": [0.35, 0.36, 0.38, 0.55], "900 K": [0.34, 0.34, 0.36, 0.53]}, "conductivity_mass_in_electron_masses": {"300 K": [0.3, 0.3, 0.32, 0.4], "600 K": [0.31, 0.31, 0.32, 0.42], "900 K": [0.33, 0.33, 0.34, 0.43]}, "seebeck_mass_in_electron_masses": {"300 K": [0.57, 0.58, 0.69, 1.0], "600 K": [0.64, 0.65, 0.71, 1.0], "900 K": [0.71, 0.71, 0.76, 1.1]}, "highest_power_factor_over_relaxation_time_1e10_W_per_m_K2_s": {"300 K": null, "600 K": 13, "900 K": 27}, "doping_at_that_power_factor_per_cm3": {"300 K": null, "600 K": 1e+21, "900 K": 1e+21}, "seebeck_coefficient_at_that_power_factor_microvolt_per_K": {"300 K": null, "600 K": -36, "900 K": -51}, "overlap_of_these_bands_eV": 1.0}, "structure": {"cell": {"a": 4.468, "c": 17.753}, "sites": [["Ca", "2a", 0, 0, 0], ["Ca", "2b", 0, 0, 0.25], ["Ga", "4f", "1/3", "2/3", 0.1665], ["Sn", "4f", "1/3", "2/3", 0.6146]], "relaxed_in": "r²SCAN", "starting_structure": "a calculated one from the Materials Project"}, "ground_state": {"method": "r²SCAN", "program": "dft", "energy_above_hull_meV_per_atom": 0, "magnetic_order": "none"}, "notes_on_the_results": {"notes": ["The bands are r²SCAN's, corrected by a fit to HSE06's own levels at 34 k-points. Near the edges the fit misses a point that is left out of it by about 6 meV, on average.", "The bands have an overlap of 1.00 eV, against an overlap of 0.86 eV in r²SCAN with spin–orbit coupling. A narrow gap or an overlap can change much with the method, and these results with it. HSE06 was made self-consistent on a thin k-mesh, which can widen a narrow gap by about 0.05 eV.", "The sums count the calculated bands' states within 1.2 eV of the band edges, with BoltzTraP2's limit on the Fermi function's argument (fd._FD_XMAX) set to 60. For the second set, our script finds the mean squared velocity at each energy in bins of 0.005 meV, on up to eight randomly shifted k-meshes.", "BoltzTraP2 interpolated the bands from 2,268 k-points that symmetry leaves distinct, and misses further points in and around the overlap by about 2 meV. The crystal's lattice planes lie up to 17.8 Å apart, so each k-point near a band edge was put on a line of 12 across the zone, at right angles to those planes. As a check, the sums were repeated with lines of half as many, and with a Fourier series that is smoother from one line to the next, and on a coarser mesh of the interpolated bands, each time with other random shifts. That changes the given tables of Seebeck coefficients and conductivities by 5% or less, with a coefficient's size taken as at least 86 μV/K and at most 500. Any that it changes by over 5%, or doesn't give, is null, as is an axis's coefficient wherever its conductivity is. So is any mass or power factor that rests on one, or itself changes by over 10%, or whose best doping isn't settled.", "If the real crystal has a gap, even HSE06 may leave it too narrow or closed, since the structure was relaxed without one, which can move the bonds that set it.", "The undoped crystal's own electrons and holes change the coefficient by 10 μV/K or more up to 10²¹ per cm³ at 300 K, up to 10²¹ at 600 K and up to 10²¹ at 900 K, and the second set's often at heavier doping and lower temperature too. Those values hang on the overlap, and on giving electrons and holes the same relaxation time.", "The undoped values hang on the overlap, and the coefficient above all on the assumption that electrons and holes have the same relaxation time. At 300, 600 and 900 K the two sets disagree even in its sign, so the bands alone don't settle it.", "The highest power factor is sought among the dopings of 10¹⁷ to 10²¹ per cm³ that give the coefficient the carriers' own sign, and leave the Fermi level within 0.5 eV of the overlap. At 600 and 900 K it is still rising at one of those limits. At 600 and 900 K its coefficient is under 100 μV/K in size, so the carriers' own conduction of heat would leave a poor thermoelectric."]}, "run_times": {"this_property": ["r²SCAN+SOC single point with band energies, 30 runs (12 atoms, 243 k-points): from 18 s (bands at 7 k-points) to 7.6 min (bands at 92 k-points) on 16 vCPUs, summing to 50 min.", "Gaussian-process model of a hybrid's correction to the bands, 3 runs: 2 s each on 4 vCPUs (AMD EPYC), summing to 6 s.", "HSE06+SOC single point with band energies, 3 runs (12 atoms, 16 k-points, light settings): from 8.3 min (bands at 9 k-points) to 11 min (bands at 12 k-points) on 32 vCPUs (AMD EPYC), summing to 29 min.", "BoltzTraP2, band interpolation and Boltzmann transport, 4 runs (12 atoms, 21 bands): from 94 s to 3.4 min (both of those: 2,268 irreducible k-points) on 4 vCPUs (AMD EPYC), summing to 11 min.", "Together these used 29 vCPU-hours."]}}